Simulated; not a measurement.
{"formula": "CsAg2YBr6", "space_group": "R3", "property": "relaxed structure and formation energy", "method": {"name": "r²SCAN+rVV10", "program": "dft"}, "notes": ["The hull is built from a list of measured and predicted phases of these elements, in the same method. Most of those were relaxed by a learned potential and then loosely by DFT, which in a few left the potential's cell as it was.", "In our tests the cohesive energies of 22 transition metals missed by 0.4 eV per atom on average, and a compound carries its elements' errors in proportion.", "A label such as Ag1 counts that element's sites, in the structure's order.", "The formation energy is relative to bcc Cs, fcc Ag, hcp Y (ferromagnetic in r²SCAN+rVV10, unlike the real metal; the moments lower that metal by about 40 meV per Y atom) and solid Br₂.", "Our list of phases has no other structure of this formula, so none was compared.", "r²SCAN+rVV10 puts Cu's and Ag's filled d levels too high, so such a compound's gap is typically 1 to 2 eV too narrow, and can close."], "caution": "Some of these results are doubtful; see the notes after them.", "values": {"formation_energy_eV_per_atom": -1.418, "energy_above_hull_meV_per_atom": 56, "cohesive_energy_eV_per_atom": 3.45, "band_gap_eV": 2.41, "gap_is_direct": false, "least_direct_gap_eV": 2.5, "density_g_per_cm3": 4.79, "volume_Å3_per_atom": 31.77, "magnetic_order": "none", "dimensions_of_bonding": 3, "is_polar": true, "nearest_neighbours_Å": {"Y–Br": 2.8, "Ag–Br": 2.84, "Cs–Br": 3.46}, "neighbours": {"Cs": "9 Br (3 at 3.46, 3 at 3.78 and 3 at 4.03 Å) [3 more Br at 4.64 Å]", "Ag1": "6 Br (3 at 2.87 and 3 at 2.89 Å) [AgBr₆ octahedron, angles 78 to 103°]", "Ag2": "6 Br (3 at 2.84 and 3 at 2.92 Å)", "Y": "6 Br (3 at 2.80 and 3 at 2.83 Å) [YBr₆ octahedron, angles 80 to 103°]", "Br1": "1 Y at 2.83 Å, 2 Ag at 2.84 and 2.87 Å and 1 Cs at 3.78 Å", "Br2": "1 Y at 2.80 Å, 2 Ag at 2.89 and 2.92 Å and 2 Cs at 3.46 and 4.03 Å"}, "shortest_distances_of_other_pairs_Å": {"Ag–Y": 3.8}, "lowest_mixture_of_other_formulas": [{"formula": "AgBr", "space_group": "Fm-3m", "share_of_atoms": 0.4, "formation_energy_eV_per_atom": -0.436, "structure_is_from": "the Materials Project"}, {"formula": "Cs3Y2Br9", "space_group": "R-3c", "share_of_atoms": 0.35, "formation_energy_eV_per_atom": -2.172, "structure_is_from": "the Materials Project"}, {"formula": "CsY2Br7", "space_group": "Pnma", "share_of_atoms": 0.25, "formation_energy_eV_per_atom": -2.16, "structure_is_by_analogy": true}], "energy_above_that_mixture_meV_per_atom": 56}, "structure": {"cell": {"a": 7.359, "c": 20.321}, "sites": [["Cs", "3a", 0, 0, 0], ["Ag", "3a", 0, 0, 0.2044], ["Ag", "3a", 0, 0, 0.7303], ["Y", "3a", 0, 0, 0.5431], ["Br", "9b", -0.0014, 0.6555, 0.138], ["Br", "9b", 0.128, 0.3355, 0.2988]], "relaxed_in": "r²SCAN+rVV10", "before_relaxation": {"source": "a calculated one from the Alexandria database", "space_group": "R3", "cell": {"a": 7.882, "c": 20.706}, "sites": [["Cs", "3a", 0, 0, 0], ["Ag", "3a", 0, 0, 0.2461], ["Ag", "3a", 0, 0, 0.6985], ["Y", "3a", 0, 0, 0.4969], ["Br", "9b", 0.0058, 0.6194, 0.0985], ["Br", "9b", 0.0936, 0.3706, 0.257]]}}, "notes_on_the_results": {"notes": ["DFT reaches this structure both by itself and after a learned potential has taken the relaxation's first steps. No distortion of lower symmetry was looked for, except any that an order of spins or orbitals brings, so the crystal may be unstable against one.", "The crystal's relaxation moved far from the starting structure.", "Through its 6 Br, Ag1 shares edges with 3 Y, and corners with 6 Ag (Ag–Br–Ag 128 to 168°). Through its 6 Br, Ag2 shares a face with 1 Y, and corners with 6 Ag (Ag–Br–Ag 128 to 168°) and 3 Y. Through its 6 Br, Y shares a face with 1 Ag, edges with 3 Ag, and corners with 3 Ag. That count leaves out Cs.", "No moments survive from a start with parallel spins.", "The band gap is indirect, from a point near k = (0, 0, 0.5) to Γ. At their nearest, the two edges' k-points lie 0.15 Å⁻¹ apart. The least direct gap lies at a point near k = (0, 0, 0.15). Here k is in the reciprocal axes of the conventional cell."], "on_the_method": {"known_error": "On compounds with a large volume per atom in our tests, it missed measured formation enthalpies by 0.06 eV per atom and volumes by 1.7% on average. Its competing phases and elements may have used any of our builds. Put on one zero, their energies agreed within 0.13 meV per atom in nine of ten, but about one magnetic run in fifty ended in another state."}}, "run_times": {"relaxation_and_ground_state": ["The learned potential PET-MAD, first guess at the structure, which DFT may not use (10 atoms): 15 s on 4 vCPUs (AMD EPYC).", "r²SCAN+rVV10 single point, 3 runs (10 atoms): from 18 s (5×5×5 k-mesh) to 21 s (3×3×3 k-mesh, spin-polarised) on 4 vCPUs (Intel Xeon), summing to 58 s.", "r²SCAN+rVV10 relaxation, 3 runs (10 atoms): from 7 s (25 k-points, 2 steps) to 15 s (16 k-points, 9 steps) on 4 vCPUs (Intel Xeon), summing to 33 s.", "r²SCAN+rVV10 single point with band energies (10 atoms, 3×3×3 k-mesh, bands at 51 k-points): 12 s on 16 vCPUs (Intel Xeon).", "r²SCAN+rVV10 single point with band energies, 4 runs (10 atoms, 3×3×3 k-mesh): from 8 s (bands at 7 k-points) to 22 s (bands at 39 k-points) on 4 vCPUs (Intel Xeon), summing to 66 s.", "Together these used 15 vCPU-minutes."]}}